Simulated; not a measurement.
{"formula": "Ba3BiO6", "space_group": "R-3", "property": "band gap", "method": {"name": "HSE06, without phonons or spin–orbit coupling", "program": "dft", "known_error": "We have no test on such magnets, and in our tests on 44 magnetic insulators of 3d metals HSE06 missed the measured gap by 0.7 eV on average."}, "notes": ["The least direct gap is taken within one spin.", "HSE06 with spin–orbit coupling isn't set up here for magnets.", "Spin–orbit coupling, which is left out, may change this gap.", "Coordinates of k are in the reciprocal axes of the conventional cell.", "The remaining notes are on the crystal's structure and ground state.", "Without a U, r²SCAN can turn an insulating oxide or halide with moments into a metal.", "r²SCAN can give a metal moments that are too large, or that the real one lacks, and can choose the wrong order."], "values": {"band_gap_eV": 0.34, "gap_type": "indirect", "valence_top_at": "zone-boundary point k = (0, 0, 1.5)", "conduction_bottom_at": "Γ", "least_direct_gap_eV": 0.41, "least_direct_gap_at": "zone-boundary point k = (0, 0.5, 1)", "band_gap_with_spin_orbit_eV": null, "sizes_of_the_largest_moments_within_atomic_spheres_μB": {"O": 0.17}}, "structure": {"cell": {"a": 6.506, "c": 15.133}, "sites": [["Ba", "3a", 0, 0, 0], ["Ba", "6c", 0, 0, 0.2622], ["Bi", "3b", 0, 0, 0.5], ["O", "18f", 0.0469, 0.2829, 0.5813]], "relaxed_in": "r²SCAN", "starting_structure": "a calculated one from the Alexandria database"}, "ground_state": {"method": "r²SCAN", "program": "dft", "energy_above_hull_meV_per_atom": 82, "band_gap_eV": 0.0, "band_gap_with_spin_orbit_eV": 0.0, "magnetic_order": "ferromagnetic"}, "notes_on_the_results": {"notes": ["Both edges belong to the minority spin.", "The remaining notes are on the crystal's structure and ground state.", "Another structure of this formula, one from Alexandria in space group P2_1/c, lies 12 meV per atom below the crystal."]}, "run_times": {"this_property": ["HSE06 single point with band energies, 2 runs (10 atoms, 80 k-points, spin-polarised): 45 s (bands at 5 k-points) and 54 s (bands at 7 k-points) on 16 vCPUs (AMD EPYC)."]}}